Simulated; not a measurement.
{"formula": "Ti5Co4Rh", "space_group": "P4/mmm", "property": "electric field gradients and quadrupole couplings", "method": {"name": "r²SCAN", "program": "dft", "known_error": "In our tests on 74 crystals, none a known magnet or with a U, 83 quadrupole couplings lay typically 10% from the measured ones, but small ones can be far off, and in four salts with nearly degenerate d orbitals Fe's Mössbauer splittings were mostly 1.6 to 3 times too large."}, "notes": ["The gradients are for atoms at rest. Vzz is the tensor's principal value of largest size. A coupling is the size of eQVzz/h, for the isotope's tabulated quadrupole moment Q (Stone, IAEA, INDC(NDS)-0833, 2021). A site's number counts its element's sites in the structure's order.", "The gradients are those of the magnetic state, whose order, uneven filling of the orbitals or slight distortion can give a site a gradient or an asymmetry that the structure's symmetry forbids. Where it makes a site's atoms differ, the largest is given. An NQR line leaves out the hyperfine field of that order, which would split it.", "The remaining notes are on the crystal's structure and ground state.", "r²SCAN puts the magnetic metals Cr, Fe and Co too low in energy beside many of their compounds, so one that has been made can seem unstable, most of all where that element is among its competing phases.", "r²SCAN can give a metal moments that are too large, or that the real one lacks, and can choose the wrong order."], "caution": "Some of these results are doubtful; see the notes after them.", "values": {"sites": {"Ti1": {"Vzz_1e21_V_per_m2": 0.09, "asymmetry": 0.0, "isotope": "49Ti", "quadrupole_coupling_size_MHz": 0.566, "highest_NQR_line_MHz": 0.121}, "Ti2": {"Vzz_1e21_V_per_m2": -0.36, "asymmetry": 0.0, "isotope": "49Ti", "quadrupole_coupling_size_MHz": 2.17, "highest_NQR_line_MHz": 0.465}, "Ti3": {"Vzz_1e21_V_per_m2": -0.07, "asymmetry": 0.0, "isotope": "49Ti", "quadrupole_coupling_size_MHz": 0.434, "highest_NQR_line_MHz": 0.093}, "Co1": {"Vzz_1e21_V_per_m2": -0.25, "asymmetry": 0.0, "Vzz_axis": "along c", "isotope": "59Co", "quadrupole_coupling_size_MHz": 2.53, "highest_NQR_line_MHz": 0.542}, "Co2": {"Vzz_1e21_V_per_m2": 0.93, "asymmetry": 0.0, "Vzz_axis": "along c", "isotope": "59Co", "quadrupole_coupling_size_MHz": 9.41, "highest_NQR_line_MHz": 2.02}, "Rh": {"Vzz_1e21_V_per_m2": -2.87, "asymmetry": 0.0}}}, "structure": {"cell": {"a": 2.995, "c": 15.197}, "sites": [["Ti", "1a", 0, 0, 0], ["Ti", "2g", 0, 0, 0.1963], ["Ti", "2g", 0, 0, 0.3924], ["Co", "2h", 0.5, 0.5, 0.0976], ["Co", "2h", 0.5, 0.5, 0.2958], ["Rh", "1d", 0.5, 0.5, 0.5]], "relaxed_in": "r²SCAN", "starting_structure": "a calculated one from the Alexandria database"}, "ground_state": {"method": "r²SCAN", "program": "dft", "energy_above_hull_meV_per_atom": 1, "magnetic_order": "antiferromagnetic", "kind_of_order_is_decided_in_this_method": false}, "notes_on_the_results": {"notes": ["By Löwdin's projections, Co1's d orbitals hold 7.79 electrons, and dxy + dx²−y² − (dxz + dyz)/2 − dz² is −0.01, with z along the axis of Vzz; Co2's d orbitals hold 7.77 electrons, and dxy + dx²−y² − (dxz + dyz)/2 − dz² is −0.02, with z along the axis of Vzz. These counts move charge from anions to cations, so they compare only between sites with like neighbours, and to about 0.03 electron. A positive imbalance makes Vzz more positive, but uneven p orbitals, which aren't counted, often outweigh it.", "At Ti1, Ti2, Ti3 and Rh, a coarser mesh of k-points may change the gradient by up to a quarter, or by 0.04 × 10²¹ V/m² where it is small.", "The remaining notes are on the crystal's structure and ground state.", "The magnetic order is undecided, since the lowest states are too close to rank with confidence."]}, "run_times": {"this_property": ["r²SCAN single point with electric field gradients, 2 runs (20 atoms, spin-polarised): 87 s (324 k-points) and 2.5 min (900 k-points) on 16 vCPUs (AMD EPYC).", "r²SCAN single point (20 atoms, 338 k-points, spin-polarised): 1.7 min on 16 vCPUs (AMD EPYC).", "Together these used 91 vCPU-minutes."]}}